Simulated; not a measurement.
{"formula": "Ba3Hf2Se7", "space_group": "I4/mmm", "property": "Raman spectrum", "method": {"name": "harmonic modes at Γ, from force constants by displacements in r²SCAN+rVV10, and Born charges and Raman tensors by perturbation theory in r²SCAN, with Placzek's formula for a powder's areas at 532 nm and 300 K, off resonance", "program": "The DFT code, with our own scripts for the modes, their symmetries and their areas", "known_error": "In our tests on 40 insulators, half of 110 measured Raman lines were met within 1.4%, and nine in ten within 7%; the line of largest area was the one that is measured strongest in 8 of 10 crystals (whose spectra we took from memory), and no efficiency was set against a measured one."}, "notes": ["Strongest means of largest area. Widths aren't calculated, and a narrow line may stand taller.", "Only a few kinds of bond are examined in naming a mode's motion, so it may also stretch others.", "Wavevectors q are in the reciprocal axes of the conventional cell.", "The values leave out spin–orbit coupling."], "caution": "Some of these results are doubtful; see the notes after them.", "structure": {"cell": {"a": 5.172, "c": 26.568}, "sites": [["Ba", "2a", 0, 0, 0], ["Ba", "4e", 0, 0, 0.1804], ["Hf", "4e", 0, 0, 0.3991], ["Se", "2b", 0, 0, 0.5], ["Se", "4e", 0, 0, 0.3008], ["Se", "8g", 0, 0.5, 0.0958]], "relaxed_in": "r²SCAN+rVV10", "starting_structure": "a calculated one from the Alexandria database"}, "values": {"lines_allowed_by_symmetry": 10, "strongest_line_cm-1": 217, "strongest_line_percent_of_area": 49, "strongest_line_efficiency_1e-9_per_cm_per_sr": 970, "total_efficiency_1e-9_per_cm_per_sr": 2000, "lines": [{"frequency_cm-1": 28, "symmetry": "Eg", "area_percent_of_strongest": null, "kinetic_energy_and_motion": "Ba 37%, Hf 32%, Se 31%"}, {"frequency_cm-1": 50, "symmetry": "Eg", "area_percent_of_strongest": null, "kinetic_energy_and_motion": "Hf 43%, Se 30%, Ba 27%"}, {"frequency_cm-1": 70, "symmetry": "Eg", "area_percent_of_strongest": 49, "kinetic_energy_and_motion": "Se 86%"}, {"frequency_cm-1": 77, "symmetry": "Eg", "area_percent_of_strongest": 11, "kinetic_energy_and_motion": "Se 64%, Ba 35%"}, {"frequency_cm-1": 80, "symmetry": "A1g", "area_percent_of_strongest": 3, "kinetic_energy_and_motion": "Se 58%, Ba 24%, Hf 18%"}, {"frequency_cm-1": 85, "symmetry": "B1g", "area_percent_of_strongest": "<1", "kinetic_energy_and_motion": "Se 100%"}, {"frequency_cm-1": 87, "symmetry": "A1g", "area_percent_of_strongest": 21, "kinetic_energy_and_motion": "Ba 50%, Hf 43%"}, {"frequency_cm-1": 136, "symmetry": "A1g", "area_percent_of_strongest": 20, "kinetic_energy_and_motion": "Se 54%, Ba 26%, Hf 20%"}, {"frequency_cm-1": 217, "symmetry": "A1g", "area_percent_of_strongest": 100, "kinetic_energy_and_motion": "Se 81%, Hf 19%; stretches Hf–Se"}, {"frequency_cm-1": 230, "symmetry": "Eg", "area_percent_of_strongest": "<1", "kinetic_energy_and_motion": "Se 88%; stretches Hf–Se"}], "optical_modes_by_where_symmetry_allows_them": {"Raman": "4A1g + B1g + 5Eg", "infrared": "5A2u + 6Eu", "neither Raman nor infrared": "B2u"}, "mean_electronic_permittivity": 7.9}, "ground_state": {"method": "r²SCAN+rVV10", "program": "dft", "energy_above_hull_meV_per_atom": 50, "magnetic_order": "none"}, "notes_on_the_results": {"notes": ["Its lines under 50 cm⁻¹ aren't counted among the strongest, in the shares or in the efficiencies. They lie close to the laser's own line, and their areas go nearly as the inverse square of an unsure frequency. As calculated, and in percent of the strongest line above 50 cm⁻¹, those areas are 66 at 28 and 22 at 50 cm⁻¹.", "In the vibration at 217 cm⁻¹, with the largest move of an atom taken as 0.1 Å, the first-order changes of length include −0.03 to +0.13 Å for Hf–Se (2.59 to 2.68 Å long, and changing most at 2.61) and −0.10 to +0.01 Å for Ba–Se (3.20 to 3.69 Å long, and changing most at 3.20).", "For the three strongest lines above 50 cm⁻¹, the sites with at least 15% of the kinetic energy are: Se2 (81%) and Hf (19%) in the A1g line at 217 cm⁻¹; Se2 (73%) in the Eg line at 70 cm⁻¹; Ba2 (50%) and Hf (43%) in the A1g line at 87 cm⁻¹. An element's sites are numbered in the structure's order.", "With a least direct gap of only 0.97 eV in r²SCAN+rVV10, the Raman strengths are rough, and in our test a gap of 1.2 eV gave ZnO the wrong strongest line. They grow fast as a gap narrows, so any error in the gap shows in them, and a laser of 2.33 eV that is near the real gap, or above it, gives other strengths, by resonance.", "Its harmonic spectrum, by frozen waves, has a mode of 47i cm⁻¹ at q = (1/2, 1/2, 0), so the crystal may distort at 0 K, and all of this is for the undistorted structure.", "The remaining notes are on the crystal's structure and ground state.", "At its size, the gap in r²SCAN+rVV10 is typically 20 to 40% too narrow, by our tests, and can be under half the real one."]}, "run_times": {"this_property": ["r²SCAN+rVV10 finite-difference Γ-point phonons with their ground state, 2 runs (12 atoms): 99 s (72 k-points) and 5.5 min (256 k-points) on 16 vCPUs (Intel Xeon).", "r²SCAN DFPT permittivity and Born charges with their ground state (12 atoms, 72 k-points, 243-point k-mesh for the density and further k-points of its own for the field's response): 2.7 min on 16 vCPUs (AMD EPYC).", "r²SCAN DFPT Raman tensors and χ⁽²⁾ with their ground state (12 atoms, 25 k-points, 675-point k-mesh for the density and further k-points of its own for the field's response): 24 min on 16 vCPUs (AMD EPYC).", "Together these used 9.1 vCPU-hours."]}}